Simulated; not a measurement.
{"formula": "K2BiPaO6", "space_group": "Fm-3m", "property": "refractive index and optical absorption", "method": {"name": "r²SCAN with spin–orbit coupling, by independent particles, with the shift that would give HSE06's gap without the coupling, and without excitons, local fields or phonons", "program": "dft", "known_error": "In our tests it missed 15 measured gaps of compounds of Tl, Pb or Bi by 0.4 eV on average, mostly too low, and eight refractive indices were 4% too high."}, "notes": ["Each transition is smeared by 0.1 eV, which limits how well an onset is placed.", "r²SCAN misplaces the f levels of Pa, so the transitions from or to them are unreliable.", "The remaining notes are on the crystal's structure and ground state.", "Few compounds of Pa have been made, so a missing competing phase is likelier than usual.", "Where empty 5f levels set the gap, that in r²SCAN can be far narrower than a hybrid functional's, and we haven't tested it against measurement.", "With spin–orbit coupling a gap in r²SCAN is usually too narrow, so it needn't be nearer the real one than the gap without."], "values": {"refractive_index_at_long_wavelengths": 2.08, "electronic_permittivity": 4.31, "refractive_index_at_589_nm": 2.17, "abbe_number": 13, "onset_of_direct_absorption_at_1_per_μm_eV": 3.38, "onset_above_band_gap_eV": 0.52, "onset_of_direct_absorption_at_10_per_μm_eV": 3.5, "direct_absorption_at_589_nm_per_μm": 0, "efficiency_of_an_ideal_solar_cell_0.5_μm_thick_by_direct_absorption_percent": 1.6}, "structure": {"cell": {"a": 8.521}, "sites": [["K", "8c", 0.25, 0.25, 0.25], ["Bi", "4a", 0, 0, 0], ["Pa", "4b", 0.5, 0.5, 0.5], ["O", "24e", 0.2471, 0, 0]], "relaxed_in": "r²SCAN", "starting_structure": "a calculated one from the Alexandria database"}, "ground_state": {"method": "r²SCAN", "program": "dft", "energy_above_hull_meV_per_atom": 0, "magnetic_order": "none"}, "notes_on_the_results": {"notes": ["Every transition is moved up by 1.00 eV, which without the coupling would make the least direct gap 3.23 eV, as in HSE06. The coupling widens r²SCAN's least direct gap by 0.05 eV, to 2.28 eV, which the shift makes 3.28 eV. It narrows r²SCAN's band gap by 0.27 eV, and the same change turns the 3.12 eV in HSE06 into 2.85 eV.", "Up to 10 eV, the mean ε₂, smoothed by 0.1 eV, has peaks of 4.2 at 3.8 eV, 3.6 at 5.6 eV, 5.0 at 7.0 eV and 4.8 at 7.8 eV.", "Sunlight (AM1.5G) offers 2.7 mA/cm² above the band gap of 2.85 eV, of which a film 500 nm thick on a mirror, with no reflection at its front, absorbs 0.7 by direct transitions. With only the radiative loss of a perfect absorber with that gap, a film's efficiency would be 1.6%. With so indirect a gap a real film also absorbs with a phonon's help, as silicon does, and could be far more efficient.", "Without the coupling, by the same functional and shift, absorption would reach 1 per μm at 3.50 eV, which is 0.38 eV above its band gap of 3.12 eV; the index at 589 nm would be 2.15; the Abbe number would be 15.3; a film's efficiency would be 1.4%."]}, "run_times": {"this_property": ["HSE06 single point with band energies (10 atoms, 4×4×4 k-mesh, bands at 1 k-point): 16 s on 16 vCPUs (Intel Xeon).", "r²SCAN+SOC single point with band energies (10 atoms, 4×4×4 k-mesh, with a search for the band edges over many further k-points): 7 s on 16 vCPUs (Intel Xeon).", "r²SCAN+SOC single point with independent-particle optics (10 atoms, 5×5×5 k-mesh, 30×30×30 k-mesh for the optics, 90 empty bands): 41 min on 16 vCPUs (Intel Xeon).", "r²SCAN single point with independent-particle optics (10 atoms, 5×5×5 k-mesh, 30×30×30 k-mesh for the optics, 86 bands): 49 s on 16 vCPUs (Intel Xeon).", "r²SCAN single point with independent-particle optics (10 atoms, 5×5×5 k-mesh, 86 bands, k·p interpolation between the k-points): 37 s on 4 vCPUs (Intel Xeon).", "Together these used 11 vCPU-hours."]}}